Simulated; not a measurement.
{"formula": "Sr2Bi3", "space_group": "Pnna", "property": "Seebeck coefficient against doping and temperature", "of": {"carriers": "electrons"}, "method": {"name": "Boltzmann equation at a constant relaxation time, on r²SCAN's bands with spin–orbit coupling and without rVV10", "program": "The DFT code and BoltzTraP2 26.3.1", "known_error": "In our tests on six undoped semimetals at 300 K, it had the wrong sign in four, and missed the measured coefficients by 9 to 177 μV/K. In later tests with the DFT code on ScAs and WSi₂, whose bands overlap by over 1 eV, it had the right signs, and missed their small coefficients by up to 7 μV/K. Our only test on a doped crystal whose bands overlap by over 0.1 eV in r²SCAN was Cu₃SbSe₄, which is really a semiconductor, and there it missed measured coefficients by up to 340 μV/K. Our checks add no k-points between the lines that a note describes, so a value can occasionally be off by several times what they show, above all where many bands cross near an edge, as in a supercell."}, "notes": ["Each mass is that of one parabolic band with as many electrons and the same conductivity or Seebeck coefficient. Those are of the electrons alone, and count the undoped crystal's own among them.", "The values without an axis are for grains of all orientations side by side.", "While one sign of carrier conducts, the coefficient depends on how the relaxation time changes with energy, and not on its length. The second set of values has scattering in proportion to the density of states, which in doped crystals missed measurements by more, nearly always falling short, and sometimes had the wrong sign. Among undoped semimetals it had the measured sign in CoSi, NbP, NbAs, TaAs and ScAs, but on r²SCAN's bands not in Fe₂VAl.", "Doping only moves the Fermi level in the static crystal's bands, which is crude at 10²¹ per cm³. Phonon drag and polarons are left out, and whether the crystal can be so doped or so heated isn't calculated."], "caution": "Some of these results are doubtful; see the notes after them.", "structure": {"cell": {"a": 15.586, "b": 6.802, "c": 6.612}, "sites": [["Sr", "4c", 0.25, 0, 0.06], ["Sr", "4d", 0.0005, 0.25, 0.25], ["Bi", "4d", 0.4278, 0.25, 0.25], ["Bi", "8e", 0.1547, 0.0623, 0.5787]], "relaxed_in": "r²SCAN+rVV10", "starting_structure": "a measured one from the Crystallography Open Database"}, "values": {"net_doping_per_cm3": [1e+18, 1e+19, 1e+20, 1e+21], "seebeck_coefficient_microvolt_per_K": {"300 K": [-9, -9, -8, -6], "600 K": [-14, -14, -14, -10], "900 K": [-18, -18, -18, -11]}, "seebeck_coefficient_with_scattering_by_density_of_states_microvolt_per_K": {"300 K": [-8, -9, -9, -9], "600 K": [-12, -12, -12, -13], "900 K": [-19, -19, -18, -13]}, "seebeck_coefficient_by_axis_microvolt_per_K": {"a": {"300 K": [-30, -29, -27, -11], "600 K": [-44, -44, -42, -22], "900 K": [-49, -49, -47, -28]}, "b": {"300 K": [-7, -7, -7, -6], "600 K": [-12, -12, -12, -10], "900 K": [-16, -16, -16, -11]}, "c": {"300 K": [-7, -7, -7, -5], "600 K": [-12, -12, -11, -8], "900 K": [-16, -16, -15, -8]}}, "conductivity_over_relaxation_time_1e18_per_ohm_m_s": {"300 K": [120, 120, 120, 140], "600 K": [120, 120, 120, 130], "900 K": [120, 120, 120, 130]}, "conductivity_over_relaxation_time_by_axis_1e18_per_ohm_m_s": {"a": {"300 K": [26, 26, 27, 35], "600 K": [26, 26, 27, 34], "900 K": [26, 26, 27, 33]}, "b": {"300 K": [170, 170, 170, 190], "600 K": [170, 170, 170, 190], "900 K": [170, 170, 170, 190]}, "c": {"300 K": [160, 160, 170, 180], "600 K": [160, 160, 170, 180], "900 K": [160, 160, 170, 180]}}, "undoped_seebeck_coefficient_microvolt_per_K": {"300 K": -9, "600 K": -14, "900 K": -18}, "undoped_seebeck_coefficient_with_scattering_by_density_of_states_microvolt_per_K": {"300 K": -8, "600 K": -12, "900 K": -19}, "undoped_seebeck_coefficient_by_axis_microvolt_per_K": {"a": {"300 K": -30, "600 K": -44, "900 K": -49}, "b": {"300 K": -7, "600 K": -12, "900 K": -16}, "c": {"300 K": -7, "600 K": -12, "900 K": -16}}, "undoped_conductivity_over_relaxation_time_1e18_per_ohm_m_s": {"300 K": 120, "600 K": 120, "900 K": 120}, "undoped_conductivity_over_relaxation_time_by_axis_1e18_per_ohm_m_s": {"a": {"300 K": 26, "600 K": 26, "900 K": 26}, "b": {"300 K": 170, "600 K": 170, "900 K": 170}, "c": {"300 K": 160, "600 K": 160, "900 K": 160}}, "undoped_carriers_of_each_sign_per_cm3": {"300 K": 9.5e+20, "600 K": 9.8e+20, "900 K": 1e+21}, "fermi_level_above_the_conduction_band_bottom_eV": {"300 K": [0.63, 0.64, 0.65, 0.76], "600 K": [0.63, 0.64, 0.65, 0.76], "900 K": [0.63, 0.64, 0.65, 0.76]}, "conductivity_mass_in_electron_masses": {"300 K": [0.46, 0.46, 0.47, 0.52], "600 K": [0.47, 0.47, 0.48, 0.53], "900 K": [0.49, 0.49, 0.5, 0.55]}, "seebeck_mass_in_electron_masses": {"300 K": [0.92, 0.92, 0.92, 0.85], "600 K": [0.84, 0.84, 0.84, 0.8], "900 K": [0.77, 0.77, 0.77, 0.7]}, "highest_power_factor_over_relaxation_time_1e10_W_per_m_K2_s": {"300 K": null, "600 K": null, "900 K": 4.0}, "doping_at_that_power_factor_per_cm3": {"300 K": null, "600 K": null, "900 K": 1e+17}, "seebeck_coefficient_at_that_power_factor_microvolt_per_K": {"300 K": null, "600 K": null, "900 K": -18}, "overlap_of_these_bands_eV": 1.11}, "ground_state": {"method": "r²SCAN+rVV10", "program": "dft", "energy_above_hull_meV_per_atom": 0, "magnetic_order": "none"}, "notes_on_the_results": {"notes": ["The undoped crystal's own electrons and holes change the coefficient by 10 μV/K or more up to 10²¹ per cm³ at 300 K, up to 10²¹ at 600 K and up to 10²¹ at 900 K, and the second set's often at heavier doping and lower temperature too. Those values hang on the overlap, and on giving electrons and holes the same relaxation time. r²SCAN can close a real gap. HSE06 gives these bands no gap.", "The bands have an overlap of 1.11 eV, against an overlap of 1.28 eV without spin–orbit coupling. A narrow gap or an overlap can change much with the method, and these results with it.", "The sums count the calculated bands' states within 1.2 eV of the band edges, with BoltzTraP2's limit on the Fermi function's argument (fd._FD_XMAX) set to 60. For the second set, our script finds the mean squared velocity at each energy in bins of 0.005 meV, on up to eight randomly shifted k-meshes.", "BoltzTraP2 interpolated the bands from 1,503 k-points that symmetry leaves distinct, and misses further points in and around the overlap by about 4 meV. The crystal's lattice planes lie up to 15.6 Å apart, so each k-point near a band edge was put on a line of 16 across the zone, at right angles to those planes. As a check, the sums were repeated with lines of half as many, and with a Fourier series that is smoother from one line to the next, and on a coarser mesh of the interpolated bands, each time with other random shifts. That changes the given tables of Seebeck coefficients and conductivities by 3% or less, with a coefficient's size taken as at least 86 μV/K and at most 500. Any that it changes by over 5%, or doesn't give, is null, as is an axis's coefficient wherever its conductivity is. So is any mass or power factor that rests on one, or itself changes by over 10%, or whose best doping isn't settled.", "If the real crystal has a gap, even HSE06 may leave it too narrow or closed, since the structure was relaxed without one, which can move the bonds that set it.", "The undoped values hang on the overlap, and the coefficient above all on the assumption that electrons and holes have the same relaxation time.", "The highest power factor is sought among the dopings of 10¹⁷ to 10²¹ per cm³ that give the coefficient the carriers' own sign, and leave the Fermi level within 0.5 eV of the overlap. At 900 K it is still rising at one of those limits. At 900 K its coefficient is under 100 μV/K in size, so the carriers' own conduction of heat would leave a poor thermoelectric.", "The remaining notes are on the crystal's structure and ground state.", "An estimate puts this formula's other structure higher. It rests on a stored DFT result in the DFT code's r²SCAN, shifted by a fit to the scale of the DFT code's r²SCAN+rVV10. Only the shift depends on a structure that a learned potential relaxed."]}, "run_times": {"this_property": ["r²SCAN single point (20 atoms, 18 k-points): 40 s on 4 vCPUs (Intel Xeon).", "r²SCAN single point (20 atoms, 144 k-points): 18 s on 16 vCPUs (AMD EPYC).", "r²SCAN single point with band energies (20 atoms, 72 k-points, bands at 94 k-points): 42 s on 16 vCPUs (AMD EPYC).", "r²SCAN+SOC single point with band energies, 6 runs (20 atoms, 80 k-points): from 51 s (bands at 18 k-points) to 3.8 min (bands at 127 k-points) on 16 vCPUs (AMD EPYC), summing to 17 min.", "r²SCAN+SOC single point with band energies, 6 runs (20 atoms, 80 k-points): from 4.0 min to 9.5 min (both of those: bands at 151 k-points) on 16 vCPUs (Intel Xeon), summing to 33 min.", "BoltzTraP2, band interpolation and Boltzmann transport, 4 runs (20 atoms, 20 bands): from 26 s (1,082 irreducible k-points) to 69 s (1,503 irreducible k-points) on 4 vCPUs (Intel Xeon), summing to 2.7 min.", "Together these used 14 vCPU-hours."]}}